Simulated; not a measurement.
{"formula": "Tl2PbMgO6", "space_group": "R3", "property": "band gap", "method": {"name": "HSE06, without phonons or spin–orbit coupling, but for the values that name the coupling", "program": "dft", "known_error": "In our tests on 150 semiconductors to which it gave 1 to 4 eV, HSE06 missed the measured gap by 0.3 eV on average, and was up to about 1 eV too narrow in ionic ones."}, "notes": ["HSE06's band edges were sought on its k-mesh, at points where the ground state's bands lie at or near their edges, and where its own levels pointed to a narrower gap. So a place that symmetry doesn't fix is usually taken from those bands, and is only rough.", "The change that spin–orbit coupling makes to the gap is from HSE06 made self-consistent with it.", "Coordinates of k are in the reciprocal axes of the conventional cell."], "values": {"band_gap_eV": 1.29, "gap_type": "indirect, but nearly direct", "valence_top_at": "near k = (0, 0, 0.5)", "conduction_bottom_at": "Γ", "least_direct_gap_eV": 1.31, "least_direct_gap_at": "Γ", "band_gap_with_spin_orbit_eV": 1.27, "least_direct_gap_with_spin_orbit_eV": 1.29}, "structure": {"cell": {"a": 5.595, "c": 14.542}, "sites": [["Tl", "3a", 0, 0, 0], ["Tl", "3a", 0, 0, 0.4967], ["Pb", "3a", 0, 0, 0.2202], ["Mg", "3a", 0, 0, 0.7195], ["O", "9b", 0.0499, 0.3524, 0.786], ["O", "9b", 0.0558, 0.6909, 0.2884]], "relaxed_in": "r²SCAN", "starting_structure": "a calculated one from the Alexandria database"}, "ground_state": {"method": "r²SCAN", "program": "dft", "energy_above_hull_meV_per_atom": 22, "band_gap_eV": 0.5, "band_gap_with_spin_orbit_eV": 0.47, "magnetic_order": "none"}, "notes_on_the_results": {"notes": ["At their nearest, the two edges' k-points lie 0.22 Å⁻¹ apart.", "The coupling changes the ground state's gap by at most a third, and on average narrows its direct gaps by under a third of the least one, so the bands are taken not to be inverted by it."]}, "run_times": {"this_property": ["HSE06 single point with band energies (10 atoms, 5×5×5 k-mesh, bands at 4 k-points): 45 s on 16 vCPUs (Intel Xeon).", "HSE06+SOC single point with band energies (10 atoms, 5×5×5 k-mesh, bands at 2 k-points): 6.0 min on 16 vCPUs (Intel Xeon).", "Together these used 1.8 vCPU-hours."]}}